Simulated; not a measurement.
{"material": "amorphous C₆₁H₃₉ at 1.680 g/cm³", "family": "covalent amorphous films", "design": {"base": "C", "second": "H", "second_percent": 39, "third": null, "third_percent": 0, "fourth": null, "fourth_percent": 0, "packing": 66}, "nominal_atomic_percent": {"C": 61.0, "H": 39.0}, "method": "Learned potentials (NEPs) cooled 6 melts of about 138 atoms (starting temperature 4000 K) at 8.8 to 140 K/ps, at the design's density. Of several coolings of each, the amorphous one of lowest energy was annealed by the learned potential PET-MAD. The amorphous ones were 6 from NEP89. r²SCAN+rVV10 then relaxed each glass's atoms at 0 K. Springs hindered gas molecules from forming while it was hot, and where there is Si they also hinder any O from bonding to C or H. The density is an input. So fast a quench leaves far more dangling bonds than a real film has, and the composition may really crystallise or unmix. VASP then calculated the cells in r²SCAN+rVV10 at one k-point, without spin. A cell counts as relaxed if no force is over 0.15 eV/Å. A learned potential proposes how the ions follow a strain or a field, and directions in which it slides are pinned. That can leave one cell's modulus a fifth too high. The moduli are Voigt's averages, an upper bound. Neighbours are counted within 0.4 Å of the sum of their covalent radii but not across four-membered rings, and their means are over the atoms other than hydrogen. The mean bond length averages each kind of bond's median, and leaves out bonds to hydrogen. The formation energy is from the elements' crystals and molecules, whose runs had their own cutoff and k-meshes, with no correction. The electrons' responses are plain r²SCAN's. The spectrum is of independent electrons on a finer mesh, with the empty bands raised by HSE06's shift. The index is at 633 nm, from ε∞ in a finite field, with that spectrum's dispersion. A defect's absorption can pull a cell's index below √ε∞.", "check_against_measurements": {"summary": "Against measurements on deposited films, at their measured densities, this method's mean error, and its root-mean-square error in a change, were: Young's modulus 15% high and 31% (9 cases, and 4 with no value); index 31% high and 76% (10 cases, and 7 with no value); dielectric constant κ 4% low and 23% (13 cases, and 1 with no value). Over amorphous materials of all sorts, they were 1% high and 2% for 50 bond lengths, and 1% high and 13% for 53 coordination numbers. The index did no better than predicting no change. No formation energy or thermal conductivity was compared.", "properties": {"Young's modulus": {"bar": "missed, with an error in a change of 31%, against a bar of 22% and 143% for predicting no change", "least_change_taken_as_resolved": "37%"}, "dielectric constant κ": {"bar": "missed, with an error in a change of 23%, against a bar of 15% and 40% for predicting no change", "least_change_taken_as_resolved": "27%"}, "mean bond length": {"bar": "missed, with an error in a change of 2.7% among films, against a bar of 2% and 22% for predicting no change", "least_change_taken_as_resolved": "4%"}, "mean coordination number": {"bar": "missed, with an error in a change of 13% (15% among films), against a bar of 10% and 69% for predicting no change", "least_change_taken_as_resolved": "17%"}}, "failed": {"refractive index": "an error in a change of 76%, against a bar of 3.5% and 18% for predicting no change"}}, "caution": "Some of these results are doubtful; see the notes after them.", "density_g_per_cm3": {"mean": 1.68, "standard_error": 0.0, "cells": 6}, "youngs_modulus_gpa": {"mean": 89.333, "standard_error": 4.006, "cells": 6}, "mean_coordination": {"mean": 3.243, "standard_error": 0.02, "cells": 6}, "mean_bond_length_angstrom": {"mean": 1.437, "standard_error": 0.005, "cells": 6}, "formation_energy_ev_per_atom": {"mean": 0.146, "standard_error": 0.014, "cells": 6}, "pressure_gpa": {"mean": 3.49, "standard_error": 0.447, "cells": 6}, "reuss_lower_bound_on_youngs_modulus_gpa": 63.538, "neighbours": {"C": {"C": {"number": 2.604, "median_distance_angstrom": 1.437}, "H": {"number": 0.639, "median_distance_angstrom": 1.09}}, "H": {"C": {"number": 1.0, "median_distance_angstrom": 1.09}}}, "notes_on_the_results": {"remarks": ["Cell 1 gave no response to a field. The electrons didn't reach self-consistency.", "Cell 2 gave no response to a field. Its gap in r²SCAN is under 0.25 eV, which is too narrow for a finite field.", "Cell 3 gave no response to a field. The electrons didn't reach self-consistency.", "Cell 4 gave no response to a field. Its gap in r²SCAN is under 0.25 eV, which is too narrow for a finite field.", "The cells together hold free molecules, which a real film might lose: 1 CH4.", "HSE06's highest filled and lowest empty levels at Γ, which may be a defect's, lie 1.07, 0.34, 0.64, 0.22 eV apart in the cells. It puts the six levels on each side of the gap 0.58 eV further apart, on average, than r²SCAN does."]}, "run_times": ["melt and quenches on learned NEPs in LAMMPS, and an anneal on PET-MAD-S 1.6, 6 runs (138 to 139 atoms): 6,391 to 13,255 s each on 4 vCPUs (AMD EPYC).", "r²SCAN+rVV10 relaxation in VASP, 6 runs (138 to 139 atoms): 480 to 1,241 s each on 16 vCPUs (AMD EPYC, Intel Xeon).", "a step, with no result, 4 runs: 82 to 4,862 s each on 16 vCPUs (AMD EPYC).", "r²SCAN+rVV10 elastic constants in VASP, 6 runs (138 to 139 atoms): 780 to 1,807 s each on 16 vCPUs (AMD EPYC).", "HSE06 levels in VASP, 4 runs (138 to 139 atoms): 71 to 538 s each on 16 vCPUs (AMD EPYC, Intel Xeon).", "r²SCAN optical spectrum in VASP, 4 runs (138 to 139 atoms): 396 to 548 s each on 16 vCPUs (AMD EPYC)."]}